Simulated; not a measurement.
{"formula": "RbH2PO4", "space_group": "Fdd2", "property": "Pockels effect", "method": {"name": "r²SCAN perturbation theory for χ⁽²⁾, the Raman tensors, the Born charges and the vibrations at Γ, in a clamped cell at 0 K and at low optical frequency", "program": "The DFT code, with our own scripts for combining those by Veithen, Gonze and Ghosez's formula", "known_error": "The error of these figures isn't known, since our tests against measurement counted no such run."}, "notes": ["The groups that contain hydrogen are held in one orientation here. In a real crystal such groups often turn or are disordered, which can average their share of the effect away.", "The remaining notes are on the crystal's structure and ground state.", "The gap in r²SCAN is typically 20 to 30% too narrow, by our tests."], "caution": "Some of these results are doubtful; see the notes after them.", "values": {"largest_r_pm_per_V": null, "largest_n3r_pm_per_V": null, "largest_n3r_over_the_permittivity_along_the_field_pm_per_V": null}, "structure": {"cell": {"a": 10.739, "b": 10.878, "c": 7.285}, "sites": [["Rb", "8a", 0, 0, 0], ["H", "16b", 0.0708, 0.2095, 0.6346], ["P", "8a", 0, 0, 0.5187], ["O", "16b", 0.0289, 0.3856, 0.1287], ["O", "16b", 0.1138, 0.0288, 0.3873]], "relaxed_in": "r²SCAN", "starting_structure": "a calculated one from the Materials Project"}, "ground_state": {"method": "r²SCAN", "program": "dft", "energy_above_hull_meV_per_atom": 0, "magnetic_order": "none"}, "notes_on_the_results": {"notes": ["This run failed a check, so its figures are only in these notes, as calculated, and aren't given as values. Most of the result comes from the ions, and a proton lies in a short hydrogen bond. Harmonic vibrations describe such a bond poorly, since they leave out the proton's zero-point motion and tunnelling.", "The electrons' response keeps r²SCAN's own gap, which is about 6.0 eV on its k-mesh, though a mesh can miss the band edges. The cell is clamped, as above its acoustic resonances, so the part that a piezoelectric strain adds is left out.", "r in pm/V, with its electrons' and its ions' parts in brackets, and x, y and z along a, b and c: r₅₁ = +2.03 (+0.45, +1.58), r₁₃ = +1.23 (+0.43, +0.80), r₄₂ = +0.19 (−0.26, +0.45), r₂₃ = −0.09 (−0.24, +0.15), r₃₃ = +0.08 (+0.06, +0.02), and symmetry gives the rest.", "The largest coefficient for any polarisation of the light and direction of the field is 2.14 pm/V, for light polarised at θ = 48° from z and φ = 0° from x, and a field at θ = 71° from z and φ = 0° from x. The clamped permittivity along that field is 6.41.", "Of that coefficient, taken as positive, the electrons give +0.51 pm/V and the ions +1.63. The ions' largest parts come from the vibrations at 478 cm⁻¹ (+0.44 pm/V, with its kinetic energy 64% on O and 30% on P), 84 cm⁻¹ (+0.36 pm/V, with 50% on O, 36% on Rb and 13% on P) and 258 cm⁻¹ (+0.33 pm/V, with 78% on O and 17% on P).", "The electrons' refractive index n at low frequency is 1.498 for light polarised along a, 1.511 along b and 1.478 along c. A field E changes the refractive index n by −n³rE/2.", "The product n³r reaches 7.07 pm/V, for about the same light and field as r.", "The ratio of n³r to the clamped permittivity along the field reaches 1.15 pm/V, for light polarised at θ = 53° from z and φ = 0° from x, and a field at θ = 49° from z and φ = 0° from x. There n is 1.491, the clamped permittivity is 5.76, and r is 2.00 pm/V, of which the electrons give +0.52 pm/V and the ions +1.48. The ions' largest parts come from the vibrations at 478 cm⁻¹ (+0.34 pm/V, with its kinetic energy 64% on O and 30% on P) and 84 cm⁻¹ (+0.27 pm/V, with 50% on O, 36% on Rb and 13% on P).", "A proton lies in a short hydrogen bond, which harmonic vibrations describe poorly, so the ions' part is rough."]}, "run_times": {"this_property": ["r²SCAN DFPT Raman tensors and χ⁽²⁾ with their ground state (16 atoms, 3×3×3 k-mesh, further k-points of its own for the field's response): 20 s on 16 vCPUs (AMD EPYC).", "r²SCAN DFPT Γ-point phonons, permittivity and Born charges with their ground state (16 atoms, 45 k-points, further k-points of its own for the field's response): 23 s on 16 vCPUs (AMD EPYC).", "Together these used 11 vCPU-minutes."]}}